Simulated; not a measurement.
{"formula": "VNiZn", "space_group": "I4mm", "property": "relaxed structure and formation energy", "method": {"name": "r²SCAN", "program": "dft", "known_error": "On magnetic metals in our tests, it missed measured formation enthalpies by 0.08 eV per atom and volumes by 2% on average. Its competing phases and elements may have used any of our builds. Put on one zero, their energies agreed within 0.13 meV per atom in nine of ten, but about one magnetic run in fifty ended in another state."}, "notes": ["A learned potential took the relaxation's first steps, and DFT finished it. No distortion of lower symmetry was looked for, except any that an order of spins or orbitals brings, so the crystal may be unstable against one.", "The hull is built from a list of measured and predicted phases of these elements, in the same method. Most of those were relaxed by a learned potential and then loosely by DFT, which in a few left the potential's cell as it was.", "In our tests the cohesive energies of 22 transition metals missed by 0.4 eV per atom on average, and a compound carries its elements' errors in proportion.", "The states at the Fermi level are averaged over about 0.1 eV.", "The formation energy is relative to bcc V, ferromagnetic fcc Ni and hcp Zn.", "Our list of phases has no other structure of this formula, so none was compared."], "caution": "Some of these results are doubtful; see the notes after them.", "structure": {"cell": {"a": 2.601, "c": 10.939}, "sites": [["V", "2a", 0, 0, 0], ["Ni", "2a", 0, 0, 0.3415], ["Zn", "2a", 0, 0, 0.6847]], "relaxed_in": "r²SCAN", "before_relaxation": {"source": "a calculated one from the Alexandria database", "space_group": "I4mm", "cell": {"a": 2.601, "c": 11.174}, "sites": [["V", "2a", 0, 0, 0], ["Ni", "2a", 0, 0, 0.3434], ["Zn", "2a", 0, 0, 0.683]]}}, "values": {"formation_energy_eV_per_atom": -0.147, "energy_above_hull_meV_per_atom": 59, "cohesive_energy_eV_per_atom": 3.75, "band_gap_eV": 0.0, "states_at_fermi_level_per_eV_per_atom": 0.73, "unenhanced_sommerfeld_coefficient_mJ_per_K2_per_mol_of_atoms": 1.72, "density_g_per_cm3": 7.85, "volume_Å3_per_atom": 12.34, "magnetic_order": "antiferromagnetic", "kind_of_order_is_decided_in_this_method": true, "net_moment_μB_per_formula_unit": 0.0, "dimensions_of_bonding": 3, "is_polar": true, "nearest_neighbours_Å": {"Ni–Zn": 2.52, "V–Ni": 2.53}, "neighbours": {"V": "4 Ni at 2.53 Å, 4 V at 2.60 Å and 4 Zn at 2.73 Å [cuboctahedron]", "Ni": "4 Zn at 2.52 Å, 4 V at 2.53 Å and 4 Ni at 2.60 Å [cuboctahedron]", "Zn": "4 Ni at 2.52 Å, 4 Zn at 2.60 Å and 4 V at 2.73 Å [cuboctahedron]"}, "lowest_mixture_of_other_formulas": [{"formula": "V3Ni", "space_group": "Pm-3n", "share_of_atoms": 0.444, "formation_energy_eV_per_atom": -0.17, "structure_is_from": "the Materials Project"}, {"formula": "NiZn", "space_group": "P4/mmm", "share_of_atoms": 0.348, "formation_energy_eV_per_atom": -0.254, "structure_is_from": "the Materials Project"}, {"formula": "Ni16Zn53", "space_group": "Cmce", "share_of_atoms": 0.207, "formation_energy_eV_per_atom": -0.201, "structure_is_from": "the Materials Project"}], "energy_above_that_mixture_meV_per_atom": 59}, "notes_on_the_results": {"notes": ["Only some starts reach its moments, and DFT often gives such a metal moments that the real one lacks, so this one's may not be real."]}, "run_times": {"relaxation_and_ground_state": ["The learned potential PET-OMat, first guess at the structure, which DFT may not use (3 atoms): 10 s on 4 vCPUs (AMD EPYC).", "r²SCAN single point, 13 runs: from 6 s (3 atoms, 1,152 k-points, light settings) to 90 s (6 atoms, 576 k-points, spin-polarised, light settings) on 4 vCPUs (Intel Xeon), summing to 4.9 min.", "r²SCAN relaxation, 2 runs (3 atoms, 1,125 k-points, 6 steps): 11 to 16 s each on 4 vCPUs (Intel Xeon).", "r²SCAN relaxation, 3 runs: from 7 s (6 atoms, 540 k-points, spin-polarised, 6 steps) to 18 s (3 atoms, 6,561 k-points, 5 steps) on 16 vCPUs, summing to 42 s.", "r²SCAN single point with band energies (6 atoms, 1,200 k-points, bands at 436 k-points, spin-polarised): 32 s on 16 vCPUs (Intel Xeon).", "Together these used 42 vCPU-minutes."]}}